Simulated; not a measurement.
{"formula": "KLiAl2Cl8", "space_group": "R-3", "property": "spin–orbit splittings at the band edges", "method": {"name": "r²SCAN with spin–orbit coupling", "program": "dft", "known_error": "In our tests on 11 semiconductors with no atom heavier than tellurium, r²SCAN's split-off energies were typically 5% under the measured ones (in Carrier and Wei, arXiv:cond-mat/0403409), while its gaps are usually too narrow, and its spin splittings have had only one test against measurement (Sakano et al., arXiv:1205.3005)."}, "notes": ["The bands, and so the gap, were made self-consistent with spin–orbit coupling, with no atom moved.", "The crystal has an inversion, which with time reversal keeps every level twofold, so no band's spins are split.", "Coordinates of k are in the reciprocal axes of the conventional cell.", "The remaining notes are on the crystal's structure and ground state.", "The gap of a halide in r²SCAN+rVV10 is typically 25 to 35% too narrow, by our tests."], "values": {"r²SCAN_gap_without_the_coupling_eV": 6.3, "r²SCAN_gap_with_the_coupling_eV": 6.3, "valence_top_at": "near k = (0.56, −0.35, 1.04)", "conduction_bottom_at": "Γ", "valence_spin_splitting_meV": 0, "valence_spin_splitting_coefficient_α_eV_Å": 0, "conduction_spin_splitting_meV": 0, "conduction_spin_splitting_coefficient_α_eV_Å": 0}, "structure": {"cell": {"a": 6.192, "c": 26.499}, "sites": [["K", "3a", 0, 0, 0], ["Li", "3b", 0, 0, 0.5], ["Al", "6c", 0, 0, 0.2481], ["Cl", "6c", 0, 0, 0.329], ["Cl", "18f", -0.0049, 0.3286, 0.224]], "relaxed_in": "r²SCAN+rVV10", "starting_structure": "a calculated one from the Alexandria database"}, "ground_state": {"method": "r²SCAN+rVV10", "program": "dft", "energy_above_hull_meV_per_atom": 6, "magnetic_order": "none"}, "notes_on_the_results": {"notes": ["Without the coupling, neither edge is a threefold level that lies clear of the other bands, so no split-off energy is given."]}, "run_times": {"this_property": ["r²SCAN single point, 2 runs (12 atoms): 9 s (32 k-points) and 18 s (196 k-points) on 4 vCPUs (Intel Xeon).", "r²SCAN single point with band energies, 2 runs (12 atoms, 32 k-points): 12 s (bands at 51 k-points) and 12 s (bands at 26 k-points) on 4 vCPUs (Intel Xeon).", "r²SCAN+SOC single point with band energies (12 atoms, 32 k-points, with a search for the band edges over many further k-points): 11 s on 16 vCPUs (Intel Xeon).", "Together these used 6.3 vCPU-minutes."]}}